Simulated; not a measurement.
{"material": "amorphous Nd₀.₇Ca₀.₃O₁.₃₅ on GaN", "family": "amorphous insulators on GaN and silicon carbide", "design": {"channel": "GaN", "host": "Nd", "guest": "Ca", "share": 0.3, "nitrogen": 0}, "what": "one cell of amorphous Nd₀.₇Ca₀.₃O₁.₃₅", "formula": "Ca12Nd28O54", "method": "Quenched from the melt with the learned potential PET-MAD, which also gave the vibrations, and relaxed with its cell in r²SCAN (our DFT code). The gap with vibrations is from one snapshot, so its difference from the gap at rest is noisy. A gap is at Γ. It passes over one filled level for every 20 anions, and up to as many empty ones that are spread over fewer than ten atoms. The optical permittivity is from r²SCAN in VASP.", "check_against_measurements": {"summary": "Barriers for holes were compared with 18 photoemission values from three groups, mostly of simple oxides on GaN. A change of insulator within one group's values was 0.63 eV off, against 1.03 eV for predicting no change, but among the metal oxides alone it was hardly better than predicting no change. Barriers for electrons failed the same check (1.6 eV off, no better than no change), and oxynitrides, the interface's own dipole and the other properties are unchecked.", "properties": {"barrier for holes": {"bar": "missed, with an error in a change of 0.63 eV, where 0.5 was allowed and predicting no change gives 1.03", "least_change_taken_as_resolved": "0.65 eV"}}, "failed": {"barrier for electrons": "an error in a change of 1.63 eV, against a bar of 0.50 and 1.60 for predicting no change"}}, "known_limit": "Against 12 measured cases on GaN and SiC, ten of this method's conduction edges were within about 0.8 eV, as often high as low. MgO's was about 3 eV too low, and that of an oxide of Al and Ti 1.5 eV too high. So a change in the barrier for electrons between insulators was no better than predicting none. Where our DFT code holds a lanthanide's 4f shell in the core, it uses pslibrary's PAW files with an added f projector. That projector was set by agreement with VASP, so a repeat in VASP isn't wholly independent.", "caveats": ["The learned potential treated Nd as La. DFT has Nd with its 4f shell in the core, so the edges leave out any 4f levels.", "By our own rule, a cell is partly crystallised if its cations' strongest Bragg peak is over half a perfect crystal's. Glassy ones have 0.15 to 0.4 of it, and some lie between.", "The hybrid's gaps of these glasses can miss those of real films by about 2 eV either way. Silica's is 9.9 eV against a measured 8.9 (Afanas'ev and Stesmans, 2000), and MgO's barriers on GaN are 2.3 eV for holes and 0.1 for electrons, against a measured 1.2 and 2.8 (Supardan and colleagues, 2019)."], "quench_ps": 13.8, "partly_crystallised": false, "density_g_cm3": 5.733, "optical_permittivity_zz": 3.988, "gap_ev": {"r2scan": 3.497, "hse06": 4.429, "dielectric_dependent_pbe0": 5.165, "dielectric_dependent_pbe0_with_vibrations": 5.114}, "cations": {"Ca": {"anions_around": 5.333, "median_bond_angstrom": 2.323}, "Nd": {"anions_around": 6.0, "median_bond_angstrom": 2.402}}, "largest_force_left_ev_angstrom": 0.02, "structure_from_learned_potential": {"lattice_angstrom": [[11.795, 0.0, 0.0], [0.0, 11.795, 0.0], [0.0, 0.0, 11.795]], "sites_fractional": [["O", 0.1903, 0.5352, 0.0284], ["Nd", 0.2308, 0.6271, 0.5385], ["Nd", 0.2852, 0.3694, 0.9865], ["O", 0.0699, 0.4788, 0.7694], ["Nd", 0.9214, 0.5764, 0.6849], ["Nd", 0.7382, 0.5062, 0.9829], ["O", 0.0962, 0.7127, 0.6736], ["O", 0.3602, 0.6602, 0.6989], ["O", 0.6963, 0.6598, 0.1067], ["O", 0.9259, 0.353, 0.3054], ["Ca", 0.5221, 0.6781, 0.0293], ["O", 0.8013, 0.4501, 0.7934], ["Nd", 0.963, 0.3224, 0.8532], ["O", 0.9086, 0.1875, 0.9942], ["Nd", 0.9886, 0.0122, 0.0343], ["Ca", 0.2096, 0.6006, 0.8202], ["Ca", 0.7334, 0.3431, 0.6522], ["O", 0.1635, 0.7523, 0.9274], ["Nd", 0.8947, 0.0938, 0.6512], ["O", 0.5761, 0.1907, 0.4973], ["Nd", 0.0679, 0.8123, 0.2605], ["Ca", 0.03, 0.3917, 0.1543], ["O", 0.7648, 0.1972, 0.7641], ["O", 0.4433, 0.5495, 0.1624], ["O", 0.174, 0.8498, 0.4319], ["Nd", 0.5182, 0.3627, 0.1632], ["O", 0.5449, 0.4317, 0.9561], ["O", 0.5993, 0.816, 0.3319], ["Nd", 0.5397, 0.0676, 0.3443], ["O", 0.8592, 0.2189, 0.497], ["Ca", 0.7606, 0.0823, 0.9086], ["O", 0.8434, 0.9675, 0.4908], ["O", 0.5948, 0.6771, 0.8512], ["O", 0.1621, 0.2651, 0.8809], ["O", 0.0525, 0.9734, 0.6213], ["O", 0.3821, 0.1934, 0.0081], ["O", 0.687, 0.9178, 0.9964], ["O", 0.0338, 0.6046, 0.4749], ["Nd", 0.7593, 0.8338, 0.1727], ["Nd", 0.9037, 0.0879, 0.3534], ["Ca", 0.2024, 0.3451, 0.7014], ["Ca", 0.5336, 0.6194, 0.3219], ["O", 0.5447, 0.3601, 0.6753], ["O", 0.8952, 0.965, 0.8282], ["O", 0.83, 0.4627, 0.5166], ["Nd", 0.4965, 0.5222, 0.7668], ["O", 0.1607, 0.9963, 0.9297], ["Nd", 0.8967, 0.5668, 0.3517], ["Nd", 0.262, 0.8739, 0.0504], ["O", 0.4133, 0.9867, 0.473], ["O", 0.3265, 0.4447, 0.8112], ["O", 0.2815, 0.941, 0.7192], ["O", 0.8848, 0.7665, 0.3402], ["O", 0.9242, 0.452, 0.0118], ["O", 0.028, 0.2503, 0.6609], ["Nd", 0.7247, 0.3305, 0.3863], ["Ca", 0.6954, 0.8418, 0.5069], ["O", 0.489, 0.0706, 0.8285], ["O", 0.6041, 0.894, 0.6689], ["O", 0.1277, 0.9911, 0.1788], ["Ca", 0.7813, 0.2196, 0.1308], ["O", 0.2117, 0.3382, 0.1814], ["O", 0.3959, 0.9914, 0.1987], ["O", 0.1158, 0.1596, 0.3986], ["Nd", 0.7497, 0.8082, 0.815], ["Ca", 0.5102, 0.0714, 0.6337], ["Nd", 0.9806, 0.8126, 0.5252], ["O", 0.3571, 0.6497, 0.3876], ["Nd", 0.2538, 0.5586, 0.2241], ["O", 0.8573, 0.0199, 0.1804], ["O", 0.7016, 0.3907, 0.1731], ["O", 0.2445, 0.7526, 0.1989], ["Nd", 0.0366, 0.3275, 0.479], ["O", 0.8216, 0.7482, 0.6243], ["Nd", 0.0158, 0.6399, 0.0117], ["O", 0.4326, 0.8395, 0.9646], ["Nd", 0.0816, 0.869, 0.7913], ["O", 0.6349, 0.181, 0.0206], ["O", 0.4216, 0.2257, 0.3079], ["O", 0.7148, 0.158, 0.2988], ["O", 0.5504, 0.4333, 0.3736], ["Nd", 0.2871, 0.1118, 0.832], ["Nd", 0.5139, 0.025, 0.0269], ["Nd", 0.4412, 0.8306, 0.7631], ["Ca", 0.5535, 0.2575, 0.8636], ["O", 0.2365, 0.4236, 0.525], ["Ca", 0.3613, 0.8403, 0.3445], ["O", 0.0431, 0.5865, 0.2175], ["O", 0.324, 0.1852, 0.6389], ["O", 0.9566, 0.8145, 0.0948], ["Nd", 0.2512, 0.1512, 0.2347], ["Nd", 0.4288, 0.3247, 0.4984], ["O", 0.8961, 0.6874, 0.8585], ["Nd", 0.2253, 0.0277, 0.5388]]}, "structure_after_r2scan": {"lattice_angstrom": [[11.268, -0.215, 0.042], [-0.215, 11.801, 0.186], [0.042, 0.186, 11.734]], "sites_fractional": [["O", 0.1778, 0.5274, 0.0258], ["Nd", 0.2292, 0.6339, 0.5349], ["Nd", 0.2973, 0.3792, 0.9841], ["O", 0.0597, 0.4824, 0.7633], ["Nd", 0.902, 0.5659, 0.6836], ["Nd", 0.7302, 0.5038, 0.9917], ["O", 0.0844, 0.718, 0.6808], ["O", 0.3631, 0.67, 0.6889], ["O", 0.7017, 0.6522, 0.1276], ["O", 0.9409, 0.3778, 0.3164], ["Ca", 0.5331, 0.7149, 0.0363], ["O", 0.7771, 0.4156, 0.799], ["Nd", 0.9621, 0.3257, 0.8589], ["O", 0.9017, 0.1672, 0.9694], ["Nd", 0.9854, 0.0023, 0.0283], ["Ca", 0.1991, 0.6078, 0.8175], ["Ca", 0.7258, 0.3281, 0.6322], ["O", 0.1529, 0.7546, 0.9263], ["Nd", 0.8934, 0.0926, 0.6473], ["O", 0.5927, 0.2095, 0.4987], ["Nd", 0.0795, 0.8092, 0.2608], ["Ca", 0.0458, 0.4069, 0.157], ["O", 0.7248, 0.1616, 0.7357], ["O", 0.4494, 0.5505, 0.1504], ["O", 0.1799, 0.8372, 0.437], ["Nd", 0.5067, 0.362, 0.1735], ["O", 0.5302, 0.4226, 0.9508], ["O", 0.6014, 0.8111, 0.3286], ["Nd", 0.5443, 0.077, 0.3547], ["O", 0.8657, 0.2141, 0.4878], ["Ca", 0.7468, 0.0614, 0.8973], ["O", 0.828, 0.9645, 0.4994], ["O", 0.5782, 0.6848, 0.8577], ["O", 0.168, 0.2739, 0.8813], ["O", 0.0541, 0.9781, 0.6092], ["O", 0.362, 0.1876, 0.038], ["O", 0.676, 0.8995, 0.0072], ["O", 0.0247, 0.6114, 0.4917], ["Nd", 0.7624, 0.8326, 0.1846], ["Nd", 0.905, 0.076, 0.3571], ["Ca", 0.1963, 0.3563, 0.7002], ["Ca", 0.5517, 0.6139, 0.3067], ["O", 0.5344, 0.3715, 0.6657], ["O", 0.8997, 0.9511, 0.8288], ["O", 0.8075, 0.4689, 0.5152], ["Nd", 0.4962, 0.5274, 0.766], ["O", 0.1626, 0.0032, 0.9235], ["Nd", 0.8986, 0.572, 0.3593], ["Nd", 0.2527, 0.8735, 0.0434], ["O", 0.4412, 0.9717, 0.4928], ["O", 0.3183, 0.4612, 0.8074], ["O", 0.2815, 0.9525, 0.7168], ["O", 0.8924, 0.7752, 0.3473], ["O", 0.917, 0.4367, 0.0208], ["O", 0.0127, 0.2565, 0.6678], ["Nd", 0.733, 0.3292, 0.372], ["Ca", 0.677, 0.8384, 0.5186], ["O", 0.4867, 0.0929, 0.8349], ["O", 0.617, 0.899, 0.6934], ["O", 0.1341, 0.9868, 0.1723], ["Ca", 0.7916, 0.2167, 0.1191], ["O", 0.2362, 0.3518, 0.1874], ["O", 0.4101, 0.9992, 0.2111], ["O", 0.1154, 0.1493, 0.3905], ["Nd", 0.7515, 0.7971, 0.8205], ["Ca", 0.5534, 0.0822, 0.6498], ["Nd", 0.9753, 0.8114, 0.5313], ["O", 0.3653, 0.6414, 0.3848], ["Nd", 0.2649, 0.5629, 0.2248], ["O", 0.8612, 0.0171, 0.1807], ["O", 0.7025, 0.3806, 0.1685], ["O", 0.2639, 0.7557, 0.1968], ["Nd", 0.0521, 0.3129, 0.4713], ["O", 0.8083, 0.7385, 0.6343], ["Nd", 0.0062, 0.639, 0.0165], ["O", 0.4262, 0.8602, 0.9581], ["Nd", 0.0926, 0.8816, 0.7814], ["O", 0.6426, 0.1767, 0.0133], ["O", 0.4197, 0.2206, 0.3189], ["O", 0.7243, 0.1552, 0.2932], ["O", 0.5509, 0.4289, 0.3592], ["Nd", 0.2886, 0.1249, 0.8247], ["Nd", 0.5056, 0.0369, 0.0324], ["Nd", 0.4388, 0.836, 0.7637], ["Ca", 0.5909, 0.2706, 0.853], ["O", 0.2313, 0.4314, 0.5176], ["Ca", 0.3839, 0.8346, 0.3434], ["O", 0.0497, 0.5997, 0.2208], ["O", 0.3062, 0.193, 0.6266], ["O", 0.9569, 0.8095, 0.0945], ["Nd", 0.2603, 0.1501, 0.2154], ["Nd", 0.4277, 0.3281, 0.4984], ["O", 0.8575, 0.6438, 0.8772], ["Nd", 0.2405, 0.0254, 0.5329]]}, "run_times": ["r²SCAN and HSE06 on the channel's crystal in our DFT code (4 atoms): 11 s on 16 vCPUs (Intel Xeon).", "melt, quench and vibrations of the glass with PET-MAD, 6 runs (94 atoms): 1,432 to 1,549 s each on 4 vCPUs (AMD EPYC).", "r²SCAN relaxation of the glass in our DFT code, 6 runs (94 atoms): 232 to 906 s each on 16 vCPUs (AMD EPYC, Intel Xeon).", "levels of the glass in our DFT code, once with HSE06 and twice with dielectric-dependent PBE0, 6 runs (94 atoms): 239 to 654 s each on 16 vCPUs (AMD EPYC, Intel Xeon).", "melt and quench of the insulator on the channel with PET-MAD, 10 runs (278 atoms): 855 to 1,534 s each on 16 vCPUs (AMD EPYC, Intel Xeon).", "r²SCAN relaxation of the stack in our DFT code, 10 runs (368 atoms): 511 to 2,092 s each on 16 vCPUs (AMD EPYC, Intel Xeon)."]}